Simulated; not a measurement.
{"step": "NiH(tmeda)Cl* → Ni(tmeda)Cl* + H*", "abbreviations": {"tmeda": "tetramethylethylenediamine, C6H16N2"}, "face": "Ni(111)", "about": "Part of a network of reactions for the thermal atomic layer deposition of Ni on itself. The slab was cut from the crystal at rev-vdW-DF2's lattice (a = 3.497 Å), and is 6.1 Å thick, with its lowest 50% of atoms held. It's a magnet in rev-vdW-DF2, with up to 0.7 μB on an atom, and the learned potentials that proposed its structures take no spin. In rev-vdW-DF2's tests of this slab with Cl, CO and an adatom, a finer k-mesh than the energies' moved an energy of adsorption by up to 0.01 eV (0.8%), a wider cell (where the site was the same) by 0.007 eV (0.4%), and more held layers by 0.01 eV (0.6%), where the percentages are of those energies' mean size. r²SCAN+rVV10 makes the clean slab a stronger magnet than rev-vdW-DF2 does (0.81 μB an atom against 0.65), and can stand apart on it: counted from CH₄ and H₂, it puts a C atom 0.48 eV higher, against at most 0.13 on the pure metals without spin.", "method": "Plane-wave PAW DFT in our DFT code. rev-vdW-DF2 made the structures and vibrations, from starts that learned potentials proposed, and r²SCAN+rVV10, optB88-vdW and RPBE are single points on those structures. optB88-vdW is close kin to rev-vdW-DF2, so their agreement shows little, and RPBE has no dispersion, so it binds large fragments too weakly. A star marks what is adsorbed. Each fragment is alone in its cell on a clean face, where a film that grows is crowded and rough. Energies are electronic, with no zero-point energy unless they say so. The slab is Ni100, with its lowest 50 atoms held, in a cell of 1.32 nm² by 25 Å, with a dipole correction. Its k-mesh is 2×2 shifted for structures and 2×2 shifted for energies, which are extrapolated from a Gaussian smearing of 0.2 eV. Each energy had a search for lower electronic states. rev-vdW-DF2's also tested for a magnet, and the other methods have spin only where it found one. Wavenumbers are with the slab held still, so by the reduced mass the stretch of a bond to one of its atoms is too low, by up to about half where that atom is much the lighter. Reactants and products are each at their lowest found, and apart, from runs that aren't among those timed here. Atoms count as bonded within 1.22 times the sum of their covalent radii plus 0.1 Å, and hollows of different stacking aren't told apart.", "search": "The learned potential PET-MAD began 36 scans and 80 guesses with the bonds half made, and refined the lowest, which it also tried at 24 other places. Another learned potential climbed from 32 copies of the lowest tops. DFT tried 2 of the lowest paths, and a lower one may exist. Moves between sites and conformers are taken to be faster than the step. One calculator jumped between all these structures, which is the likely cause of any warning on its trajectory's energy.", "known_errors": ["Against 15 barriers of small molecules on Ru, Rh, Ir and NiAl, derived from measurements (three are those of functionals that match molecular beams, one of them RPBE), the mean absolute error was 0.41 eV (46% of the mean size) in rev-vdW-DF2, 0.50 (55%) in r²SCAN+rVV10, 0.35 (39%) in optB88-vdW and 0.16 (18%) in RPBE. On average rev-vdW-DF2 put the 7 from the gas 0.56 eV (77%) too low, the 5 splittings on the surface 0.29 eV (31%) too low and the 3 recombinations 0.28 eV (22%) too high. In rev-vdW-DF2, 29 differences between them of over 0.2 eV (0.87 on average) were 58% off, and 86% had the right sign. So rev-vdW-DF2 missed our pass mark (0.2 eV and 25%, with differences under 50% off and 85% right in sign). RPBE met it. Trends between faces are barely tested. No measured case had a halogen, a precursor or a large ligand, or was on Mo or a silicide.", "In all 26 whole reactions that were checked against tabulated enthalpies (of metal halides, carbonyls and RuO₄), all four methods put the way from the gaseous precursor to the film too far uphill, by a mean 1.6 to 1.9 eV a molecule (47% to 57% of the mean size). Their spread doesn't show this error, and how it's shared among the steps is unknown.", "A random 162 steps were searched again on PET-MAD alone, about three times as hard and from another seed. In rev-vdW-DF2 its top was over 0.1 eV lower (about 14% of a typical barrier) in 24, and that much higher in 11. Only 10 of the lower ones were converged saddles that lead to the products, and those were at most 0.5 eV lower.", "As a test of the program alone, VASP made r²SCAN+rVV10 single points on the same structures for 1099 steps of smaller fragments without spin. Its barriers differed from our DFT code's by a mean 0.004 eV (0.6% of their mean size), and by at most 0.03."], "outcome": "The top is a saddle that was converged on DFT's forces, with a negative curvature along its mode. DFT relaxations from its two sides gave the structures before and after it. Those could stop at 0.05 eV/Å, so either may be a shelf and no true minimum.", "top_above_the_reactants_eV": {"rev-vdW-DF2": 0.29, "r²SCAN+rVV10": 0.21, "optB88-vdW": 0.23, "RPBE": 0.17, "range": "0.12 eV, 53% of their mean size (0.08 eV without RPBE)"}, "reaction_energy_eV": {"rev-vdW-DF2": 0.06, "r²SCAN+rVV10": -0.01, "optB88-vdW": -0.02, "RPBE": -0.04, "range": "0.10 eV, of values near zero (0.08 eV without RPBE)", "signs": "differ, but only by RPBE's"}, "rates": {"about": "By transition-state theory, at kT/h over the highest in free energy of the top and the two sides, with no tunnelling, diffusion or count of equivalent paths. Where two fragments meet, a constant is per site, and is to be multiplied by both coverages. The adsorbate's atoms vibrate harmonically on a rigid slab, with imaginary modes and those under 50 cm⁻¹ raised to that, which understates the entropy of what is loosely bound.", "°C": [200, 300, 400], "forward": {"rev-vdW-DF2_zero_point_change_to_the_top_eV": -0.01, "rev-vdW-DF2_prefactor_over_the_top_at_300_°C_per_s": "8.4e+12", "log10_rate_constant_per_s": {"rev-vdW-DF2": [9.9, 10.4, 10.8], "r²SCAN+rVV10": [10.7, 11.1, 11.4], "optB88-vdW": [10.5, 11.0, 11.3], "RPBE": [11.2, 11.5, 11.7], "range": [1.3, 1.1, 0.9], "range_without_RPBE": [0.8, 0.7, 0.6]}}, "backward": {"rev-vdW-DF2_zero_point_change_to_the_top_eV": -0.03, "rev-vdW-DF2_prefactor_over_the_top_at_300_°C_per_s": "1.1e+13", "log10_rate_constant_per_s": {"rev-vdW-DF2": [10.8, 11.2, 11.5], "r²SCAN+rVV10": [10.9, 11.3, 11.6], "optB88-vdW": [10.7, 11.1, 11.5], "RPBE": [11.0, 11.4, 11.7], "range": [0.3, 0.3, 0.2], "range_without_RPBE": [0.2, 0.2, 0.1]}}}, "in_rev-vdW-DF2": {"apart": {"NiH(tmeda)Cl*": "Ni to 3 Ni; Cl to 3 Ni; H to 2 Ni", "Ni(tmeda)Cl*": "Ni to 3 Ni; Cl to 1 Ni", "H*": "H to 3 Ni"}, "along_the_path": {"before": {"eV_against_the_top_on_the_structures_mesh": -0.19, "parting_Ni1–H27_Å": 1.72, "bonded": "Ni to 3 Ni; Cl to 1 Ni; H to 2 Ni"}, "top": {"eV_against_the_top_on_the_structures_mesh": 0.0, "parting_Ni1–H27_Å": 2.03, "bonded": "Ni to 3 Ni; Cl to 1 Ni; H to 2 Ni"}, "after": {"eV_against_the_top_on_the_structures_mesh": -0.12, "parting_Ni1–H27_Å": 2.76, "bonded": "Ni to 3 Ni; Cl to 1 Ni; H to 3 Ni"}}, "at_the_top": {"bonds_to_the_slab_Å": {"Ni1–Ni(s)": [2.38, 2.49, 2.52], "Cl26–Ni(s)": [2.22], "H27–Ni(s)": [1.6, 1.71]}, "own_bonds_Å": {"Ni1–N6": 2.16, "C2–N6": 1.48, "N6–C7": 1.48, "N6–C11": 1.48, "C11–C14": 1.51, "Ni1–N17": 2.13, "C14–N17": 1.49, "N17–C18": 1.48, "N17–C22": 1.48, "Ni1–Cl26": 2.45}, "bader_charge_e": -0.04, "bader_charges_e": {"Ni1": 0.51, "C2": 0.29, "N6": -0.94, "C7": 0.29, "C11": 0.31, "C14": 0.3, "N17": -0.93, "C18": 0.29, "C22": 0.29, "Cl26": -0.53}, "work_function_eV": {"clean": 5.34, "with_it": 3.73}, "d_band_centre_of_the_bonded_atoms_when_clean_eV": -1.46, "moment_of_the_cell_μB": {"clean": 64.57, "with_it": 64.61}, "largest_move_of_a_slab_atom_Å": 0.11, "wavenumbers_cm-1": "493i 36 43 51 74 89 100 115 120 134 175 200 207 220 225 239 248 268 291 296 321 365 400 434 441 452 476 581 758 785 875 921 934 984 989 1000 1026 1050 1076 1078 1105 1141 1164 1192 1217 1224 1262 1271 1335 1366 1381 1387 1407 1410 1413 1414 1421 1423 1426 1438 1438 1441 1444 1448 1457 2866 2876 2881 2891 2894 2915 2923 2973 2976 2981 2987 3005 3016 3039 3043 3052", "structure_Å": "Ni1 0.00 0.00 2.00; C2 -2.44 -0.90 3.54; H3 -2.91 -1.29 4.46; H4 -2.85 -1.44 2.67; H5 -2.69 0.16 3.41; N6 -0.97 -1.11 3.57; C7 -0.71 -2.56 3.59; H8 0.38 -2.74 3.59; H9 -1.16 -3.02 4.49; H10 -1.14 -3.02 2.70; C11 -0.37 -0.48 4.77; H12 -0.88 -0.83 5.69; H13 0.68 -0.82 4.82; C14 -0.45 1.03 4.68; H15 -1.49 1.35 4.64; H16 0.00 1.49 5.58; N17 0.23 1.53 3.45; C18 1.67 1.75 3.72; H19 2.17 2.05 2.79; H20 2.14 0.82 4.08; H21 1.80 2.55 4.48; C22 -0.36 2.84 3.11; H23 -1.41 2.71 2.80; H24 -0.30 3.54 3.96; H25 0.19 3.28 2.26; Cl26 2.13 -1.18 2.30; H27 -1.10 -1.42 1.05; Ni(s) 0.04 -1.20 -0.05; Ni(s) -1.20 0.97 0.05; Ni(s) 1.25 0.97 0.03; Ni(s) 2.52 -1.19 0.11; Ni(s) -2.44 -1.18 0.03"}}, "notes": ["Whatever has over nine atoms other than H is in a wider cell than the rest. Each energy is taken against its own cell's clean slab."], "run_times": ["a search for a fragment's poses with the learned potential PET-MAD (127 atoms): 1,442 s on 16 vCPUs (AMD EPYC).", "a search for a step's saddles with the learned potential PET-MAD (127 atoms): 5,240 s on 16 vCPUs (AMD EPYC).", "rev-vdW-DF2 search for a saddle and its ends in our DFT code, with the learned potential PET-MAD choosing the steps, 2 runs (127 atoms): 1,402 to 4,496 s each on 16 vCPUs (Intel Xeon).", "rev-vdW-DF2 relaxation of a slab in our DFT code (100 atoms): 535 s on 16 vCPUs (Intel Xeon).", "rev-vdW-DF2 single point on a slab in our DFT code, with a search for lower electronic states, 3 runs (100 to 127 atoms): 339 to 577 s each on 16 vCPUs (AMD EPYC, Intel Xeon).", "r²SCAN+rVV10 single point on a slab in our DFT code, with a search for lower electronic states, 2 runs (100 to 127 atoms): 732 to 780 s each on 16 vCPUs (AMD EPYC, Intel Xeon).", "optB88-vdW single point on a slab in our DFT code, with a search for lower electronic states, 2 runs (100 to 127 atoms): 330 to 526 s each on 16 vCPUs (AMD EPYC, Intel Xeon).", "RPBE single point on a slab in our DFT code, with a search for lower electronic states, 2 runs (100 to 127 atoms): 389 to 418 s each on 16 vCPUs (AMD EPYC, Intel Xeon).", "searches for saddles and their ends with a learned potential, and not DFT (127 atoms): 16 s on one shared H100.", "rev-vdW-DF2 force constants of an adsorbate by finite differences in our DFT code, 5 runs (127 atoms): 1,980 to 4,439 s each on 16 vCPUs (AMD EPYC, Intel Xeon)."]}